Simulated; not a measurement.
{"formula": "Mo2(PO4)3", "space_group": "P-1", "property": "relaxed structure and formation energy", "method": {"name": "r²SCAN+U (U = 2.7 eV on Mo)", "program": "dft", "known_error": "On oxides and halides with a U in our tests, it missed measured formation enthalpies by 0.03 eV per atom and volumes by 1% on average. Its competing phases and elements may have used any of our builds. Put on one zero, their energies agreed within 0.13 meV per atom in nine of ten, but about one magnetic run in fifty ended in another state."}, "notes": ["The hull is built from a list of measured and predicted phases of these elements, in the same method. Most of those were relaxed by a learned potential and then loosely by DFT, which in a few left the potential's cell as it was.", "The energies of the metals with a U, and of O₂, F₂ and Cl₂, each have a shift that is fitted to measured formation enthalpies.", "A label such as Mo1 counts that element's sites, in the structure's order.", "The formation energy is relative to Mo's fitted energy, black P (measured enthalpies usually start from red P or else from white P, which lies higher) and O₂'s fitted energy.", "The gap in r²SCAN+U may be too narrow, but a U on Mo or W can also open a gap in a crystal that is really a metal.", "r²SCAN+U can choose the wrong magnetic order, or give one to a crystal that really has none."], "caution": "Some of these results are doubtful; see the notes after them.", "values": {"formation_energy_eV_per_atom": -2.292, "energy_above_hull_meV_per_atom": 14, "band_gap_eV": 1.46, "gap_is_direct": false, "least_direct_gap_eV": 1.47, "density_g_per_cm3": 3.36, "volume_Å3_per_atom": 13.85, "magnetic_order": "antiferromagnetic", "kind_of_order_is_decided_in_this_method": true, "net_moment_μB_per_formula_unit": 0.0, "dimensions_of_bonding": 3, "is_polar": false, "nearest_neighbours_Å": {"P–O": 1.5, "Mo–O": 1.88}, "neighbours": {"Mo1": "6 O at 1.88 to 2.00 Å [MoO₆ octahedron, angles 87 to 93°]", "Mo2": "6 O at 1.99 to 2.07 Å [MoO₆ octahedron, angles 87 to 94°]", "P1, P2 and P3": "4 O at 1.50 to 1.57 Å", "O1, O2, O3, O4, O5, O6, O7, O8, O9, O10, O11 and O12": "1 P at 1.50 to 1.57 Å and 1 Mo at 1.88 to 2.07 Å (P–O–Mo 138 to 163°)"}, "lowest_mixture_of_other_formulas": [{"formula": "MoP2O7", "space_group": "P2_1", "share_of_atoms": 0.588, "formation_energy_eV_per_atom": -2.345, "structure_is_from": "the Materials Project"}, {"formula": "MoO(PO4)", "space_group": "P4/n", "share_of_atoms": 0.412, "formation_energy_eV_per_atom": -2.251, "structure_is_from": "the Materials Project"}], "energy_above_that_mixture_meV_per_atom": 14}, "structure": {"cell": {"a": 8.53, "b": 8.566, "c": 8.849, "alpha": 61.55, "beta": 61.86, "gamma": 60.67}, "sites": [["Mo", "2i", 0.1365, 0.1418, 0.0763], ["Mo", "2i", 0.361, 0.3588, 0.431], ["P", "2i", 0.0346, 0.7492, 0.2507], ["P", "2i", 0.2453, 0.539, 0.7455], ["P", "2i", 0.471, 0.0255, 0.2499], ["O", "2i", 0.0001, 0.1905, 0.9314], ["O", "2i", 0.0813, 0.9071, 0.2379], ["O", "2i", 0.0972, 0.7311, 0.7657], ["O", "2i", 0.1511, 0.2546, 0.5982], ["O", "2i", 0.1893, 0.3806, 0.9137], ["O", "2i", 0.1935, 0.5623, 0.2667], ["O", "2i", 0.248, 0.5297, 0.5759], ["O", "2i", 0.2847, 0.0965, 0.2055], ["O", "2i", 0.3671, 0.9913, 0.925], ["O", "2i", 0.4368, 0.5284, 0.7296], ["O", "2i", 0.462, 0.1771, 0.2999], ["O", "2i", 0.476, 0.8401, 0.401]], "relaxed_in": "r²SCAN+U (U = 2.7 eV on Mo)", "before_relaxation": {"source": "a calculated one from the Alexandria database", "space_group": "P-1", "cell": {"a": 8.692, "b": 8.734, "c": 8.973, "alpha": 61.39, "beta": 61.52, "gamma": 60.59}, "sites": [["Mo", "2i", 0.1393, 0.1417, 0.0732], ["Mo", "2i", 0.3591, 0.3602, 0.4301], ["P", "2i", 0.0362, 0.7499, 0.2509], ["P", "2i", 0.2457, 0.5387, 0.7469], ["P", "2i", 0.47, 0.0293, 0.2487], ["O", "2i", 0.0017, 0.1961, 0.9264], ["O", "2i", 0.0693, 0.9152, 0.237], ["O", "2i", 0.0913, 0.7247, 0.7699], ["O", "2i", 0.1403, 0.2684, 0.5906], ["O", "2i", 0.1986, 0.3763, 0.9133], ["O", "2i", 0.2039, 0.5734, 0.2598], ["O", "2i", 0.2538, 0.5279, 0.5768], ["O", "2i", 0.2879, 0.0872, 0.2073], ["O", "2i", 0.3668, 0.9869, 0.9254], ["O", "2i", 0.4306, 0.5379, 0.7311], ["O", "2i", 0.4521, 0.1882, 0.2911], ["O", "2i", 0.481, 0.8481, 0.4026]]}}, "notes_on_the_results": {"notes": ["DFT reaches this structure both by itself and after a learned potential has taken the relaxation's first steps. No distortion of lower symmetry was looked for, except any that an order of spins or orbitals brings, so the crystal may be unstable against one.", "Through its 6 O, each Mo shares corners with 6 P. Through its 4 O, each P shares corners with 4 Mo.", "Another structure of this formula, one from the Materials Project in space group P2_1/c, lies 14 meV per atom below the crystal. That structure has a formation energy of −2.306 eV per atom and 14.7 Å³ per atom, and is listed with 68 atoms in its primitive cell. On its own mesh of k-points, that structure's gap is 1.8 eV in r²SCAN+U (a full calculation may find another magnetic order, and a gap that differs by about 1 eV).", "Occupations of the d shells' natural orbitals, out of 1 for each spin, with U = 2.7 eV on Mo: Mo1, majority 0.97, 0.37, 0.35, 0.33, 0.32 and minority 0.35, 0.34, 0.28 × 2, 0.21; Mo2, majority 0.97 × 2, 0.34, 0.30, 0.26 and minority 0.30, 0.29, 0.20, 0.14 × 2.", "The electrons with a U may settle in several states, and this is the lowest that a search found in this cell.", "The band gap is indirect, from a point near k = (0, 0.33, 0.6) to a point near k = (0.42, 0.23, 0.08). The least direct gap lies at a point near k = (0.2, 0.67, 0.47). Here k is in the reciprocal axes of the conventional cell."]}, "run_times": {"relaxation_and_ground_state": ["The learned potential PET-MAD, first guess at the structure, which DFT may not use (34 atoms): 23 s on 4 vCPUs (AMD EPYC).", "r²SCAN+U single point, 52 runs: from 17 s (34 atoms, 3×3×3 k-mesh, spin-polarised) to 2.1 min (34 atoms, 120 k-points, spin-polarised) on 16 vCPUs, summing to 33 min.", "r²SCAN+U search for the lowest filling of the orbitals, 3 runs (34 atoms, 8 k-points, spin-polarised, light settings): 58 s to 15 min each on 4 vCPUs (AMD EPYC), summing to 23 min.", "r²SCAN+U relaxation, 3 runs (34 atoms, spin-polarised): from 33 s (3×3×3 k-mesh, 5 steps) to 2.7 min (48 k-points, 16 steps) on 16 vCPUs (AMD EPYC), summing to 4.2 min.", "r²SCAN+U single point with band energies, 2 runs (34 atoms, 120 k-points, spin-polarised): 2.3 min (bands at 77 k-points) and 2.9 min (bands at 121 k-points) on 16 vCPUs (AMD EPYC).", "Together these used 13 vCPU-hours."]}}